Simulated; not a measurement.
{"title": "Next cycle's ligand exchange, on β-Si₃N₄(0001) with 6.0 NH₂ and 6.0 NH per nm²: first TaCl₅ binds at N–H and loses Cl as HCl; then NH₃ replaces the grafted group's Cl with NH₂, releasing HCl (four times); and in this step Ti(NMe₂)₄ binds at the grafted group's N–H and loses NMe₂ as HNMe₂", "sort": "next cycle's ligand exchange", "process": "Steps of this sort occur in a precursor's half-cycle of atomic layer deposition. These molecules and this surface are one of many combinations that were calculated for comparison, and need not be a working process.", "equation": "Ta–N–H* + Ti(NMe₂)₄ → Ta–N–Ti(NMe₂)₃* + HNMe₂", "notation": "A star marks what is bound to the surface. The atoms before a grafted atom count the surface's hydrogens that its ligands have taken, and it may be bonded to more. NMe₂ is dimethylamido.", "surface": "β-Si₃N₄(0001) with 6.0 NH₂ and 6.0 NH per nm², carrying the product of N–H* + TaCl₅ → N–TaCl₄* + HCl, and then of N–TaCl₄* + NH₃ → N–TaCl₃(NH₂)* + HCl, and then of N–TaCl₃(NH₂)* + NH₃ → N–TaCl₂(NH₂)₂* + HCl, and then of N–TaCl₂(NH₂)₂* + NH₃ → N–TaCl(NH₂)₃* + HCl, and then of N–TaCl(NH₂)₃* + NH₃ → N–Ta(NH₂)₄* + HCl. Its Ta atom is bonded to one NH of the face's own", "molecules": ["TaCl₅, tantalum pentachloride", "NH₃, ammonia", "Ti(NMe₂)₄, tetrakis(dimethylamido)titanium (TDMAT)", "HNMe₂, dimethylamine"], "series": [{"series": "on β-Si₃N₄(0001) with 6.0 NH₂ and 6.0 NH per nm²: first TaCl₅ binds at N–H and loses Cl as HCl; then NH₃ replaces the grafted group's Cl with NH₂, releasing HCl (four times); and in this step TiL₄ binds at the grafted group's N–H and loses L as HL", "what_changes": "the ligand L", "here": "NMe₂"}, {"series": "on β-Si₃N₄(0001) with 6.0 NH₂ and 6.0 NH per nm², at a grafted M–NH₂: Ti(NMe₂)₄ binds at N–H and loses NMe₂ as HNMe₂", "what_changes": "the hydroxide or amide that is grafted beneath", "here": "Ta(NH₂)₄"}], "method": {"slab": "The slab was cut from the bulk crystal, with five atomic planes. Its lowest layers are held at the bulk's places, and their cut bonds are capped with H. Its top was annealed with the learned potential PET-MAD-S 1.6, and r²SCAN+rVV10 then chose among several forms. The cell has r²SCAN+rVV10's own lattice constants. The crystal's own narrow channels run straight through the slab, to its held back. For this record DFT relaxed all but the 60 held atoms of the slab's 171 (TaSi₄₅N₇₃H₅₂), in a periodic cell of 13.16 by 13.16 Å at 120° (1.50 nm²) that is 30 Å high. Any DFT that went into making the slab beforehand, as for its lattice constants, was done in our DFT code, another plane-wave PAW code.", "dft": "Plane-wave PAW DFT in VASP 6.6.1, with a cutoff of 500 eV, the Γ point alone, Gaussian smearing of 0.01 eV and a dipole correction. Each gas is one molecule in a box, at the same cutoff. The PAW datasets are VASP's C_GW_new, H_GW, N_GW_new, Si, Ta_sv_GW and Ti_sv_GW, whose projectors are applied in real space on slabs. Structures were converged on r²SCAN+rVV10's own forces, to 0.03 eV/Å unless a doubt says otherwise, by our optimiser, in which a learned potential only chooses the next point. Each energy is then a single point from a fresh start, with its total moment held at a whole number. Where a closed shell on a slab had orbitals that polarise easily, or a narrow gap, a start with opposed moments was tried too, and a triplet if that won, if the gap was narrow or, in r²SCAN+rVV10, if one atom had filled and empty levels close together. A molecule with a small gap was tried at other total moments. Other methods began from r²SCAN+rVV10's moments, and on a slab kept an open shell's total. The lowest state is given, and that search can miss a lower one. The values in HSE06-D3(BJ), rev-vdW-DF2 and RPBE are such single points on r²SCAN+rVV10's structures, and not those methods' own minima or saddles. RPBE has no dispersion term, so can put a state that dispersion binds, as it does a large adsorbed molecule, far too high. Short launches in RPBE start each run, seed its spins, and print the charges of r²SCAN+rVV10's orbitals, which they then hold still. Their energies and forces, of which VASP can warn, aren't used.", "search": "Paths were searched with the potential PET-MAD (PET-MAD-S 1.6, learned from r²SCAN without spin), with D3(BJ) added. From 8 choices of reacting atoms it relaxed 297 poses with the bonds half made, tried to climb from 34 of them to saddles, and drove the bonds from 20 other starts, and found 52 paths, repeats included. The choices were of these sorts: at an NH₂ bonded to one Ta, with that group's own hydrogen; at an NH₂ bonded to one Ta, with the proton of a neighbour, an NH₂ bonded to one Ta. A second learned potential made 191 further searches for saddles and relaxed 200 poses of the adsorbed gas. 5 of the lowest paths were then tried in DFT. The record gives one that runs downhill from the gas if there is one, and otherwise the lowest, preferring those without side reactions. Each saddle has a negative curvature in DFT, and was followed down on both sides. A lower path, or another reaction altogether, may exist. Any barrier between the gas and the path's start wasn't searched for in DFT.", "clusters": "A value “on a cluster” is the slab's in HSE06-D3(BJ), plus the named method's less HSE06-D3(BJ)'s on C8H34N9TaTi, which is cut from each structure around the reacting atoms, with H on its 1 cut bonds. A gas is its own cluster. Those runs are PySCF's, all-electron and scalar-relativistic (X2C), with density fitting and no counterpoise correction. The functionals are in x2c-TZVPPall with added diffuse functions, and the VV10 and rVV10 terms are evaluated on densities that were converged without them. Whatever the cluster leaves out, such as most of a molecule's binding by dispersion, stays the hybrid's. As a test of the cut, the change from r²SCAN+rVV10 to HSE06-D3(BJ) in the barrier differs by 0.01 eV between cluster and slab, or 1% of that value. In six other cases, ωB97M-V's values on a cluster lay a mean 0.07 eV (6%) from its values on the whole slab in our DFT code, mostly binding more, and 0.19 eV (25%) for one adsorption.", "zero_point_terms": "They are harmonic, from the vibrations of 17 atoms at and around the reacting bonds, with all the others held. Each is for r²SCAN+rVV10's own states, and needn't suit a method whose value is between others. None is given for a value whose free molecule isn't wholly among those atoms. DFT's are from central differences of 0.03 Å, which soften the turning of an X–H, so that a free H₂'s or HF's reads up to about 200i cm⁻¹. "}, "known_errors": ["This sort of step missed our check against measurements. Against 4 measured apparent activation energies, of silanes with silica's OH and of water with Al–CH₃, with zero-point terms added, r²SCAN+rVV10 was off by 0.27 eV on average (31% of their mean size), and too low in 2. On the same structures the error was 0.26 eV (30%) in HSE06-D3(BJ), 0.28 eV (33%) in rev-vdW-DF2, 0.48 eV (56%) in RPBE. Of 5 differences over 0.3 eV between those cases, r²SCAN+rVV10 had the right sign in 3, and was off by 0.45 eV (55%) on average. One reference was measured in supercritical CO₂, and one is our slope through two measured rates. No barrier of a metal precursor, or on a nitride, was checked. As a rough test of energies, one molecule's ligand exchanges in r²SCAN+rVV10 released this share of a whole cycle's measured heat, which includes the film's condensation: 72% for Al₂O₃. These checks, and any counts of repeated searches, are from calculations in our DFT code, another code. On our DFT code's structures for 81 cases, VASP's barriers and energies differed from that code's by a mean 0.016 eV in r²SCAN+rVV10 (1.4% of their mean size), by 0.009 eV or less in HSE06-D3(BJ) and RPBE (under 1%), and by 0.031 eV in rev-vdW-DF2 (3%). In the 38 quickest of 64 cases that were repeated whole, r²SCAN+rVV10's values differed by a median 0.013 eV (1%). But three of those searches ended with another path or site, and had values up to fourfold, or 1.5 eV, apart.", "In 97 random steps of this kind, searched with one potential, a second search with twice the tries found a path more than 0.1 eV lower, or one with no barrier, in 16, where barriers averaged 0.9 eV. Three slower ones hadn't ended, and neither search can find a mechanism that wasn't among its routes.", "In our DFT code, a finer k-mesh moved barriers and reaction energies by under 0.01 eV on average (under 1%), and by 0.17 eV at most.", "Energies are electronic ones, extrapolated to no smearing, with no zero-point, thermal or entropy terms and no spin–orbit coupling. They hold for this slab and coverage, and the slab's size wasn't varied for this case."], "doubts": ["Some of these results are doubtful; see the notes after them."], "reacting_bonds": {"site_and_mechanism": "at an NH₂ bonded to one Ta, with that group's own hydrogen", "bonds_to_form": ["H161–N174", "Ti172–N160"], "bonds_to_break": ["N160–H161"], "bonds_free_to_break_or_stay": ["Ti172–N174"]}, "outcome": "One saddle was found on the path. The path's largest rise is from the path's start to the products apart.", "values": [{"quantity": "barrier, with further reactions", "definition": "The energy of the saddle less that of the path's start. In RPBE, another of the path's saddles or minima gives a larger value, which is the one given. It isn't that of the equation as written, since other bonds have changed too (in the path's start, Ta159–N201 and N169–Ti172 formed, and Ti172–N201 parted).", "eV": {"r²SCAN+rVV10": 0.64, "HSE06-D3(BJ)": 0.66, "rev-vdW-DF2": 0.61, "RPBE": 1.25, "ωB97M-V on a cluster": 0.76}, "agreement": "The slab's 3 methods with dispersion span 0.05 eV, or 8% of r²SCAN+rVV10's value.", "zero_point_term_to_add_eV": {"r²SCAN+rVV10": -0.1}}, {"quantity": "saddle's energy from the gas", "definition": "The energy of the saddle less that of the reactants apart. It's negative where the saddle lies below the gas's level.", "eV": {"r²SCAN+rVV10": -0.6, "HSE06-D3(BJ)": -0.45, "rev-vdW-DF2": -0.29, "RPBE": 1.79, "ωB97M-V on a cluster": -0.55}, "agreement": "The slab's 3 methods with dispersion agree on the sign, and span 0.31 eV, or 52% of r²SCAN+rVV10's value. RPBE, without dispersion, has the opposite sign to r²SCAN+rVV10."}, {"quantity": "reverse barrier", "definition": "The energy of the saddle less that of the path's end.", "eV": {"r²SCAN+rVV10": 0.53, "HSE06-D3(BJ)": 0.55, "rev-vdW-DF2": 0.51, "RPBE": 0.56, "ωB97M-V on a cluster": 0.68}, "agreement": "The slab's 3 methods with dispersion span 0.04 eV, or 8% of r²SCAN+rVV10's value.", "zero_point_term_to_add_eV": {"r²SCAN+rVV10": -0.16}}, {"quantity": "largest rise, with further reactions", "definition": "Each method's own largest rise from one state to a later one, between the reactants and the products, among the states that it calculated. In r²SCAN+rVV10 it's from the path's start to the products apart. It isn't that of the equation as written, since other bonds have changed too (in the path's start, Ta159–N201 and N169–Ti172 formed, and Ti172–N201 parted).", "eV": {"r²SCAN+rVV10": 0.86, "HSE06-D3(BJ)": 0.75, "rev-vdW-DF2": 0.7, "RPBE": 1.79, "ωB97M-V on a cluster": 0.86}, "agreement": "The slab's 3 methods with dispersion span 0.16 eV, or 19% of r²SCAN+rVV10's value.", "zero_point_term_to_add_eV": {"r²SCAN+rVV10": -0.01}}, {"quantity": "adsorption energy", "definition": "The energy of the adsorbed complex less that of the reactants apart. It's negative where the gas binds, before it reacts. Only places near the reacting sites were searched.", "eV": {"r²SCAN+rVV10": -0.83, "HSE06-D3(BJ)": -0.86, "rev-vdW-DF2": -0.69, "RPBE": 0.54, "ωB97M-V on a cluster": -0.84}, "agreement": "The slab's 3 methods with dispersion agree on the sign, and span 0.17 eV, or 20% of r²SCAN+rVV10's value. RPBE, without dispersion, has the opposite sign to r²SCAN+rVV10."}, {"quantity": "reaction energy", "definition": "The energy of the products apart less that of the reactants apart. It's negative where the step releases energy. The surface after was relaxed from this path's end, and may not be in its lowest form.", "eV": {"r²SCAN+rVV10": -0.38, "HSE06-D3(BJ)": -0.37, "rev-vdW-DF2": -0.21, "RPBE": 0.81, "ωB97M-V on a cluster": -0.45}, "agreement": "The slab's 3 methods with dispersion agree on the sign, and span 0.17 eV, or 45% of r²SCAN+rVV10's value. RPBE, without dispersion, has the opposite sign to r²SCAN+rVV10."}, {"quantity": "reaction energy to the lowest product found", "definition": "The same equation's energy, to the lowest product of a separate search over sites and conformers, which a learned potential proposed and DFT relaxed. No path to that product was calculated. This case's series take this value. Its route or site, before it relaxed: at an NH₂ bonded to one Ta, with the proton of a neighbour, an NH₂ bonded to one Ta. In it N166 is bonded to H168, Ta159 and Ti172; H167 is bonded to N169; N169 is bonded to H171, H167, Ta159 and Ti172; Ti172 is bonded to N174, N201, N192, N166 and N169.", "eV": {"r²SCAN+rVV10": -0.72, "HSE06-D3(BJ)": -0.75, "rev-vdW-DF2": -0.54, "RPBE": 0.3}, "agreement": "The slab's 3 methods with dispersion agree on the sign, and span 0.21 eV, or 29% of r²SCAN+rVV10's value. RPBE, without dispersion, has the opposite sign to r²SCAN+rVV10."}, {"quantity": "reaction energy before anything leaves", "definition": "The energy of the path's end less that of the reactants apart.", "eV": {"r²SCAN+rVV10": -1.14, "HSE06-D3(BJ)": -1.0, "rev-vdW-DF2": -0.81, "RPBE": 1.23, "ωB97M-V on a cluster": -1.23}, "agreement": "The slab's 3 methods with dispersion agree on the sign, and span 0.33 eV, or 29% of r²SCAN+rVV10's value. RPBE, without dispersion, has the opposite sign to r²SCAN+rVV10."}, {"quantity": "desorption energy of what leaves", "definition": "The energy of the products apart less that of the path's end. It includes the surface's relaxation afterwards, and no barrier to it was searched for.", "eV": {"r²SCAN+rVV10": 0.76, "HSE06-D3(BJ)": 0.63, "rev-vdW-DF2": 0.6, "RPBE": -0.42, "ωB97M-V on a cluster": 0.78}, "agreement": "The slab's 3 methods with dispersion agree on the sign, and span 0.16 eV, or 21% of r²SCAN+rVV10's value. RPBE, without dispersion, has the opposite sign to r²SCAN+rVV10.", "zero_point_term_to_add_eV": {"r²SCAN+rVV10": -0.07}}], "rate_constants": {"about": "log₁₀ of rates in s⁻¹ over one saddle at one site, by harmonic transition-state theory. Each takes its method's energies, and r²SCAN+rVV10's quantum vibrations of the atoms that the zero-point terms cover, with those under 50 cm⁻¹ raised to that. The spread is that of the methods with dispersion. It isn't the whole error, since tunnelling, other paths, anharmonic motion and the other atoms' entropy are left out. None is given where a barrier is too low for the theory, or from a molecule that the method binds by under 3kT. They haven't been checked against measurements, and aren't rates of growth or etching.", "tables": [{"of": "Backwards from the path's end over the saddle. The molecule can desorb instead, so this doesn't rank gases by how readily they react.", "rates": [{"celsius": 100, "log10_per_second": {"r²SCAN+rVV10": 7.2, "HSE06-D3(BJ)": 7.0, "rev-vdW-DF2": 7.5, "RPBE": null, "ωB97M-V on a cluster": 5.3}, "spread_in_decades": 2.2}, {"celsius": 200, "log10_per_second": {"r²SCAN+rVV10": 8.3, "HSE06-D3(BJ)": 8.2, "rev-vdW-DF2": 8.5, "RPBE": null, "ωB97M-V on a cluster": 6.8}, "spread_in_decades": 1.7}, {"celsius": 300, "log10_per_second": {"r²SCAN+rVV10": 9.1, "HSE06-D3(BJ)": 8.9, "rev-vdW-DF2": 9.2, "RPBE": null, "ωB97M-V on a cluster": 7.8}, "spread_in_decades": 1.4}, {"celsius": 400, "log10_per_second": {"r²SCAN+rVV10": 9.6, "HSE06-D3(BJ)": 9.5, "rev-vdW-DF2": 9.7, "RPBE": null, "ωB97M-V on a cluster": 8.5}, "spread_in_decades": 1.2}]}]}, "notes": ["HSE06-D3(BJ)'s exact exchange is on VASP's coarser grid (PRECFOCK = Fast). "], "states": {"about": "All of these are r²SCAN+rVV10's, unless a key names another method. An atom's number is its place in the cell, and a bonded neighbour is any atom within about 1.3 times the sum of the covalent radii, which at a saddle can be a mere contact. Energies count from the surface before the step, with any arriving gas far away. An imaginary wavenumber is from DFT's curvature along a direction that the optimiser's model gave, so its size is roughly a lower limit. Stiff vibrations are the harmonic ones above 1300 cm⁻¹, of the atoms around the reacting bonds alone. A slab's gap and edges are those of the whole thin slab at its k-points, surface states and underside included, so they aren't the material's own. Where a molecule has no bound empty level, its LUMO is a state of its box. The dipole is the whole cell's, and is positive where its positive end is on top. Bader's charges are from VASP's smooth valence density, in basins that critic2 found, and in tests lay up to 0.23 e from those of our DFT code (about 6% of Si's, and 10% of H's). ", "in_order": [{"state": "the surface before the step", "is": "a minimum", "lengths_Å": {"N160–H161": 1.01}, "stiff_vibrations_per_cm": [1519, 3524, 3633], "bonded_neighbours_Å": {"N160": "H161 1.01, H162 1.01, Ta159 2.00", "H161": "N160 1.01"}, "bader_charges_e": {"N160": -1.39, "H161": 0.42}, "gap_eV": {"r²SCAN+rVV10": 3.38, "HSE06-D3(BJ)": 4.1}, "band_edges_from_the_vacuum_eV": {"r²SCAN+rVV10": {"highest_filled": -4.36, "lowest_empty": -0.98}, "HSE06-D3(BJ)": {"highest_filled": -4.96, "lowest_empty": -0.86}}, "dipole_e_Å": 0.66}, {"state": "the arriving gas", "is": "a molecule of TiC₈H₂₄N₄", "lengths_Å": {"Ti172–N174": 1.91}, "bonded_neighbours_Å": {"Ti172": "N201 1.91, N174 1.91, N183 1.91, N192 1.91", "N174": "C175 1.44, C173 1.45, Ti172 1.91"}, "bader_charges_e": {"Ti172": 2.04, "N174": -1.26}, "homo_lumo_gap_eV": {"r²SCAN+rVV10": 3.45, "HSE06-D3(BJ)": 4.54}}, {"state": "the adsorbed complex", "is": "a minimum off the path, the lowest that was found with the gas whole and none of the step's bonds parted, which may lie at another site", "energy_eV": -0.83, "lengths_Å": {"Ti172–N174": 1.93, "N174–H168": 2.38, "Ti172–H168": 3.15}, "bonded_neighbours_Å": {"H168": "N166 1.01", "Ti172": "N183 1.90, N192 1.91, N201 1.92, N174 1.93", "N174": "C175 1.45, C173 1.45, Ti172 1.93"}, "bader_charges_e": {"H168": 0.44, "Ti172": 2.04, "N174": -1.27, "sum over the atoms from the gas": -0.01}, "gap_eV": {"r²SCAN+rVV10": 3.14, "HSE06-D3(BJ)": 4.04}, "dipole_e_Å": 0.61}, {"state": "the path's start", "is": "a minimum", "energy_eV": -1.24, "lengths_Å": {"H161–N174": 2.61, "Ti172–N160": 2.25, "N160–H161": 1.02, "Ti172–N174": 1.97}, "bonded_neighbours_Å": {"N160": "H162 1.01, H161 1.02, Ta159 2.16, Ti172 2.25", "H161": "N160 1.02", "Ti172": "N192 1.95, N183 1.96, N174 1.97, N169 2.17, N160 2.25, N201 2.45", "N174": "C173 1.44, C175 1.44, Ti172 1.97"}, "bader_charges_e": {"N160": -1.43, "H161": 0.43, "Ti172": 2.13, "N174": -1.24, "sum over the atoms from the gas": 0.0}, "gap_eV": {"r²SCAN+rVV10": 2.29, "HSE06-D3(BJ)": 3.44}, "dipole_e_Å": 0.25, "other_bonds_since_the_reactants": "Ta159–N201 and N169–Ti172 formed, and Ti172–N201 parted"}, {"state": "the saddle", "is": "a saddle", "energy_eV": -0.6, "lengths_Å": {"H161–N174": 1.3, "Ti172–N160": 2.19, "N160–H161": 1.3, "Ti172–N174": 2.2}, "angles_deg": {"N160–H161–N174": 148, "Ti172–N174–H161": 70, "H161–N160–Ti172": 70, "N174–Ti172–N160": 69}, "imaginary_wavenumber_per_cm": 1282, "bonded_neighbours_Å": {"N160": "H162 1.02, H161 1.30, Ta159 2.06, Ti172 2.19", "H161": "N160 1.30, N174 1.30, Ti172 2.14", "Ti172": "N183 1.94, N192 1.94, N201 2.18, N160 2.19, N169 2.20, N174 2.20, H161 2.14", "N174": "H161 1.30, C173 1.45, C175 1.45, Ti172 2.20"}, "bader_charges_e": {"N160": -1.46, "H161": 0.48, "Ti172": 2.13, "N174": -1.24}, "gap_eV": {"r²SCAN+rVV10": 2.33, "HSE06-D3(BJ)": 3.53}, "dipole_e_Å": 0.64, "other_bonds_since_the_reactants": "Ta159–N201 and N169–Ti172 formed"}, {"state": "the path's end", "is": "a minimum", "energy_eV": -1.14, "lengths_Å": {"H161–N174": 1.02, "Ti172–N160": 2.0, "N160–H161": 2.56, "Ti172–N174": 2.32}, "bonded_neighbours_Å": {"N160": "H162 1.02, Ti172 2.00, Ta159 2.02", "H161": "N174 1.02", "Ti172": "N192 1.96, N183 2.00, N160 2.00, N201 2.17, N169 2.20, N174 2.32", "N174": "H161 1.02, C175 1.47, C173 1.47, Ti172 2.32"}, "bader_charges_e": {"N160": -1.44, "H161": 0.47, "Ti172": 2.13, "N174": -1.21}, "gap_eV": {"r²SCAN+rVV10": 2.56, "HSE06-D3(BJ)": 3.66}, "dipole_e_Å": 0.43, "other_bonds_since_the_reactants": "Ta159–N201 and N169–Ti172 formed"}, {"state": "the surface after the step", "is": "a minimum", "lengths_Å": {"Ti172–N160": 1.88}, "stiff_vibrations_per_cm": [3476], "bonded_neighbours_Å": {"N160": "H162 1.02, Ti172 1.88, Ta159 2.12", "Ti172": "N160 1.88, N183 1.93, N192 1.95, N201 2.13, N169 2.24"}, "bader_charges_e": {"N160": -1.4, "Ti172": 2.04}, "gap_eV": {"r²SCAN+rVV10": 2.83, "HSE06-D3(BJ)": 3.78}, "band_edges_from_the_vacuum_eV": {"r²SCAN+rVV10": {"highest_filled": -4.48, "lowest_empty": -1.65}, "HSE06-D3(BJ)": {"highest_filled": -5.06, "lowest_empty": -1.29}}, "dipole_e_Å": 0.45, "other_bonds_since_the_reactants": "Ta159–N201 and N169–Ti172 formed"}, {"state": "the leaving gas", "is": "a molecule of C₂H₇N", "lengths_Å": {"H161–N174": 1.01}, "bonded_neighbours_Å": {"H161": "N174 1.01", "N174": "H161 1.01, C173 1.45, C175 1.45"}, "bader_charges_e": {"H161": 0.4, "N174": -1.14}, "homo_lumo_gap_eV": {"r²SCAN+rVV10": 5.13, "HSE06-D3(BJ)": 5.61}}]}, "structures": {"about": "Positions in Å of the reacting groups and the atoms that hold them, with the vacuum along +z. The slab is periodic in its plane, so two bonded atoms may be printed a cell apart. The minima and saddles are r²SCAN+rVV10's.", "the path's start": "Ta159 2.12 8.81 16.42; N160 0.26 8.13 17.27; H161 -0.55 8.15 16.65; H162 0.21 7.26 17.79; N169 0.82 10.56 16.45; Ti172 -0.11 10.08 18.35; C173 -2.44 11.22 16.73; N174 -1.91 10.18 17.57; C175 -2.97 9.30 18.01; H176 -3.11 10.80 15.96; H177 -3.03 11.96 17.30; H178 -1.65 11.76 16.19; H179 -2.58 8.46 18.58; H180 -3.54 8.89 17.15; H181 -3.72 9.82 18.63; C182 0.62 12.15 20.44; N183 0.15 11.87 19.10; C184 -0.01 13.10 18.36; H185 -0.13 12.69 21.03; H186 0.87 11.23 20.97; H187 1.53 12.78 20.43; H188 0.95 13.62 18.21; H189 -0.67 13.80 18.90; H190 -0.46 12.92 17.38; C191 -0.23 7.71 20.42; N192 -0.47 9.05 19.96; C193 -1.40 9.71 20.87; H194 0.48 7.18 19.78; H195 -1.16 7.11 20.45; H196 0.19 7.69 21.44; H197 -1.67 10.70 20.50; H198 -2.33 9.12 20.96; H199 -0.98 9.81 21.88; C200 3.05 10.96 18.56; N201 2.32 9.72 18.37; C202 2.80 8.77 19.38; H203 2.71 11.75 17.88; H204 2.92 11.34 19.58; H205 4.13 10.83 18.40; H206 2.35 7.79 19.24; H207 3.89 8.65 19.33; H208 2.55 9.13 20.39", "the saddle": "Ta159 2.09 8.80 16.42; N160 0.23 8.39 17.19; H161 -0.83 9.12 17.01; H162 -0.03 7.52 17.63; N169 1.07 10.72 16.55; Ti172 0.29 10.14 18.52; C173 -2.19 11.13 16.70; N174 -1.64 10.03 17.47; C175 -2.71 9.35 18.17; H176 -3.02 10.79 16.06; H177 -2.58 11.93 17.35; H178 -1.45 11.57 16.03; H179 -2.34 8.43 18.64; H180 -3.53 9.07 17.48; H181 -3.16 9.97 18.96; C182 0.81 12.32 20.44; N183 0.32 11.98 19.12; C184 0.12 13.17 18.33; H185 0.06 12.91 21.01; H186 1.05 11.43 21.02; H187 1.72 12.94 20.38; H188 1.07 13.71 18.17; H189 -0.56 13.88 18.83; H190 -0.31 12.92 17.36; C191 -0.18 7.77 20.41; N192 -0.28 9.18 20.11; C193 -1.12 9.83 21.10; H194 0.40 7.24 19.66; H195 -1.19 7.31 20.45; H196 0.28 7.59 21.40; H197 -1.31 10.87 20.84; H198 -2.10 9.32 21.17; H199 -0.67 9.79 22.11; C200 3.26 10.83 18.68; N201 2.41 9.65 18.49; C202 2.87 8.63 19.44; H203 2.95 11.66 18.05; H204 3.22 11.18 19.73; H205 4.31 10.61 18.46; H206 2.34 7.70 19.28; H207 3.94 8.43 19.31; H208 2.72 8.96 20.48", "the path's end": "Ta159 2.09 8.83 16.44; N160 0.27 8.46 17.22; H161 -1.53 10.07 16.36; H162 -0.10 7.60 17.61; N169 1.12 10.78 16.49; Ti172 0.21 10.10 18.37; C173 -2.35 11.79 17.07; N174 -1.80 10.44 17.27; C175 -2.85 9.54 17.78; H176 -3.34 11.74 16.59; H177 -2.43 12.29 18.03; H178 -1.69 12.36 16.41; H179 -2.44 8.54 17.89; H180 -3.71 9.52 17.10; H181 -3.18 9.89 18.76; C182 0.69 12.22 20.42; N183 0.30 11.98 19.04; C184 0.33 13.23 18.32; H185 -0.06 12.82 20.96; H186 0.83 11.28 20.96; H187 1.64 12.78 20.47; H188 1.34 13.68 18.33; H189 -0.35 13.97 18.77; H190 0.03 13.09 17.29; C191 -0.59 7.83 20.27; N192 -0.59 9.23 19.93; C193 -1.44 9.94 20.87; H194 0.05 7.25 19.59; H195 -1.61 7.40 20.22; H196 -0.22 7.66 21.29; H197 -1.57 10.98 20.58; H198 -2.44 9.47 20.92; H199 -1.03 9.91 21.89; C200 3.22 10.83 18.76; N201 2.34 9.69 18.52; C202 2.69 8.64 19.48; H203 2.99 11.66 18.10; H204 3.13 11.18 19.80; H205 4.27 10.56 18.61; H206 2.08 7.75 19.32; H207 3.74 8.34 19.37; H208 2.54 8.99 20.52"}, "notes_on_the_results": {"doubts": ["Off the path, the search met a minimum at -1.39 eV in r²SCAN+rVV10, in which bonds have already changed (Ti172–N201 parted). So there may be an easier way, and no value counts from it.", "By the path's start, Ta159–N201 and N169–Ti172 formed, and Ti172–N201 parted too. The equation doesn't show that, and the energies include it.", "The barrier counts from the path's start, in which a bond has already changed, and which lies 0.41 eV below the whole adsorbed gas."]}, "run_times": ["search for the lowest product with the learned potential PET-MAD and D3(BJ), 6 runs (165 to 208 atoms): 679 to 1,334 s each on 16 vCPUs (AMD EPYC, Intel Xeon).", "first guesses at the step's saddles with the learned potential PET-MAD and D3(BJ), 6 runs (165 to 208 atoms): 619 to 1,590 s each on 16 vCPUs (AMD EPYC, Intel Xeon).", "relaxations with a learned potential, and not DFT, 7 runs (163 to 208 atoms): 26 to 63 s each on one shared H100.", "checks of the proposed structures with the learned potential PET-MAD and D3(BJ), 7 runs (165 to 208 atoms): 49 to 737 s each on 8 vCPUs (AMD EPYC, Intel Xeon).", "search for the step's paths with the learned potential PET-MAD and D3(BJ) (208 atoms): 12,868 s on 16 vCPUs (AMD EPYC).", "searches for saddles and their ends with a learned potential, and not DFT, 3 runs (208 atoms): 54 to 363 s each on one shared H100.", "single points of a molecule or a capped cluster in HSE06-D3(BJ), ωB97M-V, r²SCAN+rVV10, in a triple-zeta basis, in PySCF, 2 runs (10 to 16 atoms): 25 to 124 s each on 8 vCPUs (AMD EPYC, Intel Xeon).", "single points of a molecule or a capped cluster in HSE06-D3(BJ), ωB97M-V, r²SCAN+rVV10, in a triple-zeta basis, in PySCF, 2 runs (37 to 43 atoms): 572 to 812 s each on 16 vCPUs (Intel Xeon).", "single points of a molecule or a capped cluster in HSE06-D3(BJ), ωB97M-V, r²SCAN+rVV10, in a triple-zeta basis, in PySCF, 4 runs (53 atoms): 741 to 903 s each on 32 vCPUs (AMD EPYC)."]}